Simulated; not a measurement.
{"formula": "CuSc2SbO6", "space_group": "R3", "property": "elastic stiffness", "method": {"name": "r²SCAN, from the stresses under strains of about 1% with the atoms relaxed, at 0 K", "program": "dft", "known_error": "In our tests of r²SCAN on semiconductors and insulators without moments, the bulk modulus was typically 6% from the measured one (167 crystals), and the shear modulus 4%, mostly too high (57)."}, "notes": ["The constants are the independent ones, in Voigt's notation, with x along a and y in the plane of a and b.", "The first three moduli are a polycrystal's, as Hill's means of Reuss's and Voigt's bounds, and they give the sound speeds and the Debye temperature. The hydrostatic bulk modulus is a single crystal's, in the limit of zero pressure. The minimum conductivity is Cahill's estimate of what vibrations alone would carry in the same solid fully disordered, at high temperature, and isn't the crystal's.", "An elastically stable crystal can still have unstable vibrations.", "The values leave out spin–orbit coupling.", "The remaining notes are on the crystal's structure and ground state.", "r²SCAN binds monovalent Cu in oxides too weakly against divalent Cu and the metal, by about 0.1 eV for each Cu atom in our test against measurement. So it makes Cu₂O unstable against CuO and Cu, though the real one is stable.", "r²SCAN puts Cu's and Ag's filled d levels too high, so such a compound's gap is typically 0.8 to 1.5 eV too narrow, and can close."], "values": {"bulk_modulus_GPa": 143, "shear_modulus_GPa": 53.8, "young_modulus_GPa": 143, "poisson_ratio": 0.33, "elastically_stable": true, "elastic_constants_GPa": {"C11": 262, "C12": 155, "C13": 84.2, "C33": 175, "C44": 48.0, "C14": -3.4, "C15": 1.2}, "density_g_per_cm3": 5.15, "hydrostatic_bulk_modulus_GPa": 137, "bulk_modulus_bounds_GPa": [137, 150], "shear_modulus_bounds_GPa": [52.8, 54.9], "universal_anisotropy_index": 0.29, "bulk_over_shear_modulus": 2.66, "young_moduli_along_x_y_z_GPa": [161, 161, 141], "linear_compressibilities_along_x_y_z_per_TPa": [1.54, 1.54, 4.24], "longitudinal_sound_speed_km_per_s": 6.46, "transverse_sound_speed_km_per_s": 3.23, "mean_sound_speed_km_per_s": 3.63, "debye_temperature_K": 472, "minimum_lattice_thermal_conductivity_W_per_m_K": 1.4}, "structure": {"cell": {"a": 5.327, "c": 14.612}, "sites": [["Cu", "3a", 0, 0, 0], ["Sc", "3a", 0, 0, 0.2355], ["Sc", "3a", 0, 0, 0.7454], ["Sb", "3a", 0, 0, 0.4379], ["O", "9b", 0.0045, 0.3464, 0.1673], ["O", "9b", 0.0233, 0.7262, 0.3453]], "relaxed_in": "r²SCAN", "starting_structure": "a calculated one from the Alexandria database"}, "ground_state": {"method": "r²SCAN", "program": "dft", "energy_above_hull_meV_per_atom": 103, "magnetic_order": "none"}, "run_times": {"this_property": ["r²SCAN relaxation in a fixed cell for the elastic constants, 5 runs (10 atoms, 196 k-points): from 12 s (3 steps) to 28 s (5 steps) on 16 vCPUs (AMD EPYC), summing to 1.7 min."]}}